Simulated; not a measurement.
{"film": "amorphous In–Al–Zn oxide (In:Al:Zn = 1:1:1)", "atoms_in_a_cell": {"In": 22, "Al": 22, "Zn": 22, "O": 88}, "method": "Plane-wave PAW calculations in our DFT code, on periodic amorphous cells of 52 to 72 metal atoms, which a learned potential quenched and r²SCAN relaxed. The other methods are single points there, and the nuclei are at rest. DD-PBE0 has 1/ε∞ of exact exchange, and HISS is a double range-separated hybrid. DD-RSH-CAM has Thomas and Fermi's range here, counting any filled outer d shells, which isn't fitted to ε(q) as the published method's is. In the gaps that share is 0.304 and that range 1.25 Å⁻¹, while for ε∞ DD-PBE0's share is 1.11 over r²SCAN's ε∞ of the cell. The structures are from the one k-point (¼, ¼, ¼), and the levels and masses from a 2×2×2 mesh that includes Γ. Permittivities are by perturbation theory, with the field on a shifted 2×2×2 mesh in r²SCAN, and at that one k-point in DD-PBE0, which lowered a hybrid's ε∞ by 1% in a cell of InGaZnO₄. The middle of the smooth cutoff is at 540 eV, or 510 in the hybrids and 570 in TASK, and the ageing's trials were at 330.", "film's_making": "The film is modelled by 6 cubic and periodic cells of 154 atoms, with no surface and no hydrogen of their own. They're fully oxidised (In at +3, Al at +3, Zn at +2), so no cation dopes them, and they have no carriers. A learned potential cooled each from a melt, at 30 K/ps from 1,900 to 700 K, at no pressure. Its cations began mixed at random, and cells so small can't show whether they would separate. r²SCAN relaxed the cells to zero pressure, though a cube keeps a shear stress, mostly of 1 to 2 GPa, and aged them: it put a vacancy (neutral, and +2) or a proton at each O, or a hydride beside each metal atom, relaxed, undid that and relaxed again, and kept forms that were over 0.04 eV lower with no O–O or metal–metal bond. A wider search can still find lower ones. A sputtered or ALD film isn't made so, and its structure may differ.", "definitions": "The gap is from the highest filled level to the lowest empty one. The former is a localised tail state, so it isn't a Tauc gap. An edge's zero is the electrostatic potential within 0.5 Å of the O nuclei, less the free atom's, as a mean. It depends on the PAW datasets, so only changes between films in one method mean anything. Those aren't band offsets, since the zero moves with O's neighbours, as a core level does. The mass is the mean of three at the conduction band's minimum, with no carriers. The ions' part is harmonic and at fixed strain, and one soft mode can raise it greatly, so a film's is its cells' median. A metal atom is bonded to each O within 2.65 Å for In, 2.35 Å for Al and 2.5 Å for Zn. The number of atoms that a state is spread over is the inverse of the sum of their shares' squares. Bragg strength is the mean of the three largest |⟨exp(ik·r)⟩|², and crystal-like atoms are counted by Steinhardt's q₆, each for the more ordered of the cations and the anions. A cell that passed 0.35 or 25% was dropped.", "known_errors": "The following tests are of the same methods in amorphous In–Ga–Zn oxides, and not in this film. In one cell of InGaZnO₄, Γ alone gave gaps within 0.05 eV (1.1%) of this mesh's in r²SCAN, TASK, HSE06, PBE0, DD-RSH-CAM and G₀W₀, and finer meshes raised r²SCAN's ε∞ by 0.4%. G₀W₀'s gap there, at Γ, was 21% wider from HSE06 than from r²SCAN. Before any ageing, eight cells of InGaZnO₄ that were three times as large had mean gaps at Γ 11 ± 4% narrower in r²SCAN and 7 ± 2% in HSE06 than eight of 168 atoms (with standard errors). So the gap isn't converged in size, probably since a larger cell holds a deeper tail state. In r²SCAN those cells were 1.3 ± 0.8% denser, and their mean bonds 0.1 to 0.2% longer. For ten cells drawn at random across the films, r²SCAN in VASP (at 600 eV, with its own PAW datasets) gave gaps at Γ 1.2 to 2.7% narrower than our DFT code's, and pressures of 0.8 to 1.1 GPa, which our DFT code's stiffnesses turn into 0.8 to 1.2% more volume. With harder datasets, at 750 eV and Γ alone, one of them had −0.6 GPa.", "lab_check": "Measured amorphous oxides with Sn, Si or Mg were compared with the nearest of our films, or with a mean of two. Films with W, Al, Hf or any other added cation weren't checked, nor were any masses, edges or permittivities. Four densities, of In–Si and In–Sn oxides, were 7.2% off in r²SCAN (root mean square), and their changes by 60% of the measured ones, which misses our bars of 5 and 50%. In–Si's three were 5 to 9% too high and In–Sn's 4% too low, but they were measured in different ways. With no bar set, ours were 16 and 21% denser than an ALD Sn–Zn oxide and SnO₂ from solution. The peaks of nine In–O, Sn–O and Zn–O bond lengths were 0.8% off (root mean square), within our bar of 2%. Against six measured gaps of oxides with Sn or Mg, HSE06's were 17 to 45% too narrow (31% on average), which misses our bar of 15%, r²SCAN's 63% and TASK's 36%, while DD-RSH-CAM's were on average 18% too wide. HISS's and DD-PBE0's were 12 and 15% off, either way (root mean squares). No method gave the changes from film to film better than guessing none, though the papers' ways of reading a gap differ by about as much as their films do. A measured gap is an extrapolated onset, which leaves out the tail states that set these.", "cell": 2, "structure_in_r²SCAN": {"cube's_side_Å": 12.449, "positions_Å": ["In 8.417 7.632 9.952", "In 5.106 0.159 11.153", "In 1.323 8.908 10.452", "In 0.020 3.466 4.408", "In 5.863 6.293 5.040", "In 8.366 5.389 0.274", "In 8.333 10.271 7.330", "In 5.312 10.585 8.727", "In 11.272 6.424 11.831", "In 8.055 11.168 10.623", "In 8.483 1.261 0.085", "In 1.347 0.897 6.275", "In 9.703 2.405 2.809", "In 11.765 3.251 0.352", "In 1.021 0.981 2.385", "In 4.379 9.911 4.980", "In 4.084 7.602 2.483", "In 2.163 10.412 1.819", "In 9.649 3.708 10.316", "In 1.633 4.917 1.757", "In 6.887 10.420 1.367", "In 5.899 2.945 5.745", "Al 4.176 5.582 7.557", "Al 5.969 12.281 5.938", "Al 2.166 10.092 7.694", "Al 10.935 0.049 7.496", "Al 9.610 3.818 6.635", "Al 4.253 0.449 1.356", "Al 6.341 7.578 7.911", "Al 3.742 0.940 4.022", "Al 8.393 1.219 5.868", "Al 2.279 2.005 11.881", "Al 4.133 3.883 10.293", "Al 5.717 7.502 12.235", "Al 6.707 0.872 3.082", "Al 6.622 3.007 10.712", "Al 7.323 4.802 3.025", "Al 8.881 7.132 6.562", "Al 4.441 1.472 8.356", "Al 10.812 9.730 11.515", "Al 10.992 0.241 4.458", "Al 5.045 4.718 0.758", "Al 2.314 5.890 4.920", "Al 9.786 8.405 1.676", "Zn 0.410 7.698 2.835", "Zn 8.486 11.088 4.190", "Zn 3.775 7.674 9.417", "Zn 3.970 3.933 3.581", "Zn 11.194 0.569 10.441", "Zn 10.445 9.092 4.558", "Zn 0.878 11.640 11.852", "Zn 11.927 7.167 5.823", "Zn 8.275 1.153 8.832", "Zn 1.821 0.437 9.090", "Zn 7.516 8.376 3.926", "Zn 1.107 9.337 4.945", "Zn 1.967 3.658 7.439", "Zn 7.304 4.696 8.089", "Zn 11.544 10.615 2.188", "Zn 10.652 5.769 8.354", "Zn 1.205 6.279 8.218", "Zn 11.355 9.232 7.773", "Zn 4.402 9.824 11.922", "Zn 9.792 5.610 4.045", "Zn 12.116 2.825 8.786", "Zn 1.529 5.064 10.607", "O 8.053 3.514 11.716", "O 5.574 4.794 6.804", "O 4.675 8.101 10.987", "O 4.726 6.441 0.814", "O 10.578 4.050 5.159", "O 11.677 11.174 10.995", "O 9.483 1.140 4.492", "O 4.044 2.505 4.861", "O 11.438 2.575 10.725", "O 5.093 2.613 9.555", "O 4.221 12.443 9.281", "O 2.899 12.391 2.299", "O 2.601 5.481 6.682", "O 5.572 8.863 0.940", "O 11.793 1.521 3.499", "O 6.686 1.382 11.382", "O 10.301 4.601 12.235", "O 1.051 7.082 4.742", "O 7.721 3.134 9.220", "O 9.529 1.121 7.292", "O 3.656 4.112 1.681", "O 10.479 11.179 3.719", "O 3.374 9.628 8.917", "O 8.104 11.595 0.189", "O 0.469 11.730 1.307", "O 7.630 6.374 3.775", "O 0.728 9.474 8.544", "O 10.460 3.741 8.237", "O 3.487 9.496 3.062", "O 0.665 9.684 3.085", "O 9.021 4.369 2.785", "O 12.178 4.106 2.368", "O 3.795 5.093 9.141", "O 1.875 4.452 3.998", "O 0.839 4.412 8.880", "O 0.596 2.838 6.324", "O 9.703 7.015 0.644", "O 9.394 8.210 7.877", "O 5.557 8.291 4.174", "O 6.682 4.759 1.426", "O 6.787 1.265 4.797", "O 7.298 6.949 11.731", "O 9.903 6.048 10.114", "O 10.934 7.981 2.955", "O 7.005 6.375 8.981", "O 11.830 0.062 5.960", "O 1.233 2.341 0.813", "O 11.910 8.332 11.225", "O 5.021 11.522 0.649", "O 9.240 0.655 10.526", "O 11.867 9.183 5.849", "O 7.128 7.325 6.364", "O 6.036 4.279 4.084", "O 2.287 10.067 12.067", "O 1.990 6.966 2.017", "O 5.867 10.685 10.763", "O 12.093 0.842 8.612", "O 1.961 0.990 4.313", "O 5.592 1.213 7.072", "O 5.361 4.150 11.537", "O 10.597 9.704 0.800", "O 8.296 9.085 2.310", "O 8.944 5.424 7.107", "O 2.611 9.533 6.067", "O 1.952 6.980 9.889", "O 8.072 2.981 6.263", "O 2.627 3.487 11.048", "O 8.614 9.420 5.251", "O 10.295 10.910 7.862", "O 10.364 1.785 0.951", "O 2.790 1.961 7.913", "O 7.795 11.928 6.001", "O 7.429 11.780 8.738", "O 4.551 12.056 4.825", "O 7.812 1.743 2.072", "O 11.979 6.904 7.699", "O 10.067 7.004 5.278", "O 3.819 1.347 12.381", "O 3.915 6.141 4.204", "O 1.959 11.825 7.518", "O 7.000 11.586 3.091", "O 9.256 9.433 10.698", "O 1.550 0.728 10.918", "O 5.559 10.646 6.644", "O 6.899 9.084 8.597", "O 5.032 1.272 2.667", "O 4.633 7.274 7.648", "O 0.550 5.206 12.273"]}, "network_in_r²SCAN": {"percent_of_atoms_by_their_number_of_bonds": {"In": {"4": 5, "5": 55, "6": 41}, "Al": {"4": 82, "5": 18}, "Zn": {"4": 77, "5": 23}, "O": {"2": 1, "3": 53, "4": 45}}, "bonds'_quartiles_Å": {"In–O": [2.104, 2.154, 2.229], "Al–O": [1.753, 1.769, 1.793], "Zn–O": [1.943, 1.99, 2.073]}, "percent_of_linked_polyhedra_that_share": {"a corner": 82, "an edge": 18, "a face": 0}, "radius_of_a_cell's_widest_void_to_the_nuclei_Å": 2.4, "Bragg_strength": 0.16, "percent_of_crystal-like_atoms": 0, "mean_Bader_charges_e": {"In": 1.95, "Al": 2.57, "Zn": 1.31, "O": -1.46}}, "edge_states_in_HSE06": {"highest_filled": {"atoms_that_it_is_spread_over": 10, "percent_on": {"In": 1, "Al": 1, "Zn": 15, "O": 83}}, "lowest_empty": {"atoms_that_it_is_spread_over": 100, "percent_on": {"In": 28, "Al": 7, "Zn": 14, "O": 51}}}, "warnings_on_these_values": ["permittivities: soft_polar_mode", "DD-PBE0's ε∞: coarse_field_mesh"], "values": {"gap, in eV": {"r²SCAN": 1.79, "TASK": 2.76, "HSE06": 2.9, "HISS": 3.78, "DD-PBE0": 4.13, "DD-RSH-CAM": 4.85}, "valence edge against a reference at the O atoms, in eV": {"r²SCAN": -10.46, "TASK": -10.98, "HSE06": -11.29, "HISS": -12.31, "DD-PBE0": -12.1, "DD-RSH-CAM": -12.87}, "conduction edge against a reference at the O atoms, in eV": {"r²SCAN": -8.67, "TASK": -8.22, "HSE06": -8.39, "HISS": -8.53, "DD-PBE0": -7.97, "DD-RSH-CAM": -8.02}, "electron's effective mass, in m₀": {"r²SCAN": 0.308, "TASK": 0.383, "HSE06": 0.327}, "optical permittivity ε∞": {"r²SCAN": 3.68, "DD-PBE0": 3.31}, "ions' part of the static permittivity": {"r²SCAN": 7.9}, "density, in g/cm³": {"r²SCAN": 5.13}, "mean In–O bond, in Å": {"r²SCAN": 2.177}, "mean Al–O bond, in Å": {"r²SCAN": 1.784}, "mean Zn–O bond, in Å": {"r²SCAN": 2.026}, "mean number of bonds of In": {"r²SCAN": 5.36}, "mean number of bonds of Al": {"r²SCAN": 4.18}, "mean number of bonds of Zn": {"r²SCAN": 4.23}, "mean number of bonds of O": {"r²SCAN": 3.44}}, "run_times": ["single points in r²SCAN, TASK, HSE06, HISS, DD-PBE0, DD-RSH-CAM, with the search for lower states, in our DFT code (154 atoms): 132 s on one H100.", "effective masses by perturbation theory, in r²SCAN, TASK and HSE06, in our DFT code (154 atoms): 20 s on one H100.", "permittivities by perturbation theory, in r²SCAN and then DD-PBE0, in our DFT code (154 atoms): 65 s on one H100."]}